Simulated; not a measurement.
{"formula": "Mg2CdZnO4", "space_group": "I-42m", "property": "point defect", "of": {"defect": "N on O's site"}, "method": {"name": "HSE06 supercell at one k-point, with the atoms held where r²SCAN left them after a search in PBEsol, and corrected for its size", "program": "VASP 6.6.1, with our DFT code for the band gap and the permittivities, and pydefect 0.10.1 for the correction"}, "notes": ["Charges from +1 to −1 were calculated, in a supercell of 80 atoms whose images lie 10.4 Å apart. There, at one mean-value k-point, away from Γ, VASP relaxed nine defect structures with PBEsol, and then, with r²SCAN, the best at each charge that the defect held. A relaxation stops, often at its first step in the second functional, once it is predicted to gain under 4 meV more in the first or 8 meV in the second, and that gain is counted. One that runs out of steps may have up to 50 meV left. The size correction (after Kumagai and Oba) uses a static permittivity of 7.2 to 7.5 by axis.", "Each charge's spin was chosen at a k-point that splits degenerate levels, and in PBEsol unless another came close there, so a higher one may be the true one. Only the nearest neighbours are listed, so longer bonds may be left out.", "The remaining notes are on the crystal's structure and ground state.", "The gap of an oxide of Zn, Cd, In or tetravalent Sn in r²SCAN is often half the real one."], "caution": "Some of these results are doubtful; see the notes after them.", "structure": {"cell": {"a": 4.707, "c": 9.241}, "sites": [["Mg", "4d", 0, 0.5, 0.25], ["Cd", "2a", 0, 0, 0], ["Zn", "2b", 0, 0, 0.5], ["O", "8i", 0.2304, 0.2304, 0.3649]], "relaxed_in": "r²SCAN", "starting_structure": "a calculated one from the Alexandria database"}, "values": {"host_band_gap_eV": 2.99, "stable_charges": [1, 0, -1], "transition_levels": [{"charges": "+1/0", "above_valence_band_eV": 0.67, "below_conduction_band_eV": 2.31}, {"charges": "0/-1", "above_valence_band_eV": 2.14, "below_conduction_band_eV": 0.85}]}, "ground_state": {"method": "r²SCAN", "program": "our DFT code", "energy_above_hull_meV_per_atom": 99, "magnetic_order": "none"}, "notes_on_the_results": {"notes": ["VASP then ran HSE06 on three of the defect's structures and on the perfect cell, with the atoms held. Those are the states that were stable in r²SCAN or might become so, and the hybrid hasn't tested any other charge. The valence-band top is the perfect cell's highest level, moved by r²SCAN's step from its k-point to the true top, and the gap of 3.0 eV is HSE06's by our DFT code.", "As the Fermi level rises through the gap, the defect's charge goes from +1 to 0, then −1. (+1/0) lies 0.67 eV above the valence-band top and 2.31 eV below the conduction-band bottom. (0/−1) lies 2.14 eV above the valence-band top and 0.85 eV below the conduction-band bottom.", "Counting from the valence-band top, the study from r²SCAN's energies, in the same gap, has (+1/0) at 0.91 eV; (0/−1) at 2.20 eV.", "At a charge of −1, it has 1 Zn at 1.90 Å, 2 Mg at 1.99 Å and 1 Cd at 2.12 Å, where O had 2 Mg at 1.98 Å, 1 Zn at 1.98 Å and 1 Cd at 2.19 Å. At a charge of 0, with one unpaired electron and 64% of the atoms' spin on one N, it has 1 Zn at 1.96 Å, 2 Mg at 2.04 Å and 1 Cd at 2.24 Å, where O had 2 Mg at 1.98 Å, 1 Zn at 1.98 Å and 1 Cd at 2.19 Å. At a charge of +1, with two unpaired electrons and 63% of the atoms' spin on one N, it has 1 Zn at 1.96 Å, 2 Mg at 2.10 to 2.19 Å and 1 Cd at 2.28 Å, where O had 2 Mg at 1.98 Å, 1 Zn at 1.98 Å and 1 Cd at 2.19 Å.", "At a charge of +1, HSE06 leaves a force of 0.8 eV/Å, net of any in the perfect cell, on an atom, so that state might gain up to some tenths of an eV by relaxing.", "HSE06 often makes so wide a gap too narrow, by a few tenths of an eV or, in the widest, by over 2 eV, so levels may lie further from one edge or both than is given, and one just inside the true gap may be missed."], "on_the_method": {"known_error": "Only two deep acceptors' levels were checked, which were 0.06 and 0.13 eV deeper than measured."}}, "run_times": {"this_property": ["Our DFT code, r²SCAN single point (8 atoms, 5×5×5 k-mesh): 4 s on 4 vCPUs (AMD EPYC 9R45).", "Our DFT code, HSE06 single point with band energies (8 atoms, 5×5×5 k-mesh, bands at 1 k-point): 26 s on 16 vCPUs (Intel Xeon).", "Our DFT code, r²SCAN single point with band energies (8 atoms, 6×6×6 k-mesh, bands at 4 k-points): 7 s on 4 vCPUs (Intel Xeon).", "Our DFT code, r²SCAN DFPT Γ-point phonons, permittivity and Born charges with their ground state (8 atoms, 128 k-points, further k-points of its own for the field's response): 39 s on 4 vCPUs (AMD EPYC).", "pydefect, finite-size charge corrections, 11 runs: 2 to 3 s each on 4 vCPUs (AMD EPYC), summing to 28 s.", "Its runs, timed or not, include those on the perfect crystal, and the semilocal search for the defect's structures."]}}